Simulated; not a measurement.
{"formula": "PdN2O2", "space_group": "R-3m", "property": "electric field gradients and quadrupole couplings", "method": {"name": "r²SCAN+rVV10", "program": "dft", "known_error": "In our tests on 74 crystals, 83 quadrupole couplings of various elements lay typically 10% from the measured ones, and within 25% four times in five, though small ones can be far off."}, "notes": ["The gradients are for atoms at rest. Vzz is the tensor's principal value of largest size. A coupling is the size of eQVzz/h, for the isotope's tabulated quadrupole moment Q (Stone, IAEA, INDC(NDS)-0833, 2021).", "The remaining notes are on the crystal's structure and ground state.", "In our tests on compounds of Rh, Ir, Pd, Pt or Au with oxygen or a halogen, the gap in r²SCAN+rVV10 was typically 30 to 50% narrower than HSE06's, which may itself be too wide."], "values": {"sites": {"Pd": {"Vzz_1e21_V_per_m2": null}, "N": {"Vzz_1e21_V_per_m2": -11.5, "asymmetry": 0.0, "Vzz_axis": "along c (towards a neighbouring N)", "isotope": "14N", "quadrupole_coupling_size_MHz": 5.69, "highest_NQR_line_MHz": 4.27}, "O": {"Vzz_1e21_V_per_m2": -6.17, "asymmetry": 0.0, "isotope": "17O", "quadrupole_coupling_size_MHz": 3.82, "highest_NQR_line_MHz": 1.14}}}, "structure": {"cell": {"a": 3.072, "c": 24.232}, "sites": [["Pd", "3a", 0, 0, 0], ["N", "6c", 0, 0, 0.4774], ["O", "6c", 0, 0, 0.2939]], "relaxed_in": "r²SCAN+rVV10", "starting_structure": "a calculated one from the Alexandria database"}, "ground_state": {"method": "r²SCAN+rVV10", "program": "dft", "energy_above_hull_meV_per_atom": 71, "magnetic_order": "none"}, "notes_on_the_results": {"notes": ["In 10²¹ V/m², Vzz comes out as −3.09 (asymmetry 0.00) at Pd. That isn't given as a value, since it's what is left of large parts that cancel, on which our codes have disagreed.", "By Löwdin's projections, N's p orbital along the axis of Vzz holds 1.35 electrons, and the two across it 0.99 each on average. These counts move charge from anions to cations, so they compare only between sites with like neighbours, and to about 0.03 electron. In our tests such counts followed large changes of a gradient, but not always those of about 10%."]}, "run_times": {"this_property": ["r²SCAN+rVV10 single point with electric field gradients (5 atoms, 722 k-points): 8 s on 4 vCPUs (AMD EPYC).", "r²SCAN+rVV10 single point (5 atoms, 722 k-points): 9 s on 4 vCPUs (AMD EPYC).", "Together these used 68 vCPU-seconds."]}}